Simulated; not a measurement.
{"formula": "Ce3CuSiS7", "space_group": "P6_3", "property": "effective masses", "method": {"name": "r²SCAN without spin–orbit coupling or phonons, as the bare bands' conductivity masses, averaged over each edge's carriers at 300 K", "program": "The DFT code and BoltzTraP2 26.3.1"}, "notes": ["A carrier's mass is the harmonic mean over directions.", "The distance to the next band is the least at one k-point, among the states within 0.1 eV of the edge.", "A density-of-states mass is that of one band with both spins which would hold as many carriers.", "Spin–orbit coupling splits a degenerate valence top, and can make the holes' density-of-states mass lighter.", "The moments are held in their order, which a real crystal may have lost at 300 K. Another order, even of nearly the same energy, can halve or double a heavy mass.", "Values are capped at 50 mₑ. A heavier mass is only rough, and the interpolation's noise can make it far too light.", "Coordinates of k are in the reciprocal axes of the conventional cell.", "The remaining notes are on the crystal's structure and ground state.", "r²SCAN leaves the 4f electron of trivalent Ce at the Fermi level, which can make an insulator a metal. A partly filled 4f shell has several states in r²SCAN, and a calculation can end in one that is up to 0.1 eV per atom above the lowest.", "r²SCAN can choose the wrong magnetic order, or give one to a crystal that really has none."], "caution": "Some of these results are doubtful; see the notes after them.", "structure": {"cell": {"a": 10.251, "c": 5.823}, "sites": [["Ce", "6c", 0.1257, 0.3571, 0], ["Cu", "2a", 0, 0, 0.4729], ["Si", "2b", "1/3", "2/3", 0.5864], ["S", "2b", "1/3", "2/3", 0.2248], ["S", "6c", 0.0865, 0.2483, 0.4834], ["S", "6c", 0.1137, 0.5879, 0.7256]], "relaxed_in": "r²SCAN", "starting_structure": "a calculated one from the Materials Project"}, "values": {"electron_mass_mₑ": 14, "electron_masses_by_direction_mₑ": {"in the ab plane": 19, "along c": 8.9}, "electron_density_of_states_mass_mₑ": 5.0, "effective_density_of_conduction_states_at_300_K_per_cm3": 2.8e+20, "conduction_bottom_at": "K", "distance_to_the_next_conduction_band_of_its_spin_eV": 0.0, "distance_to_the_conduction_bottom_of_the_other_spin_eV": 0.26, "hole_mass_mₑ": "over 50", "hole_masses_by_direction_mₑ": {"in the ab plane": "over 50", "along c": "over 50"}, "hole_density_of_states_mass_mₑ": 25, "effective_density_of_valence_states_at_300_K_per_cm3": 3.2e+21, "valence_top_at": "Γ", "distance_to_the_next_valence_band_of_its_spin_eV": 0.0, "distance_to_the_valence_top_of_the_other_spin_eV": 1.02}, "ground_state": {"method": "r²SCAN", "program": "dft", "energy_above_hull_meV_per_atom": 0, "magnetic_order": "ferromagnetic", "kind_of_order_is_decided_in_this_method": false}, "notes_on_the_results": {"notes": ["The valence band comes within 0.02 eV of its top at K too.", "Holes, whose edge lies at Γ: 520 mₑ in the ab plane and 130 along c, with a harmonic mean of 260. Their band comes within 0.02 eV of that edge at K, where the gap counts as direct. Their density-of-states mass, that of one band with both spins which would hold as many carriers as all their valleys do, is 25.5 mₑ. Two bands of one spin meet at the edge. The other spin's edge lies about 1.02 eV lower.", "HSE06 puts the valence top near k = (0, 0, 0.25), so the holes' masses may differ from these.", "The gap of these bands, 0.81 eV, is well under HSE06's, 2.61, so their edges may be other states than the real ones, or have other shapes.", "The conduction band may be cerium's 4f, which r²SCAN misplaces.", "The interpolation failed our checks on a uniform k-mesh of 112 points, so these masses are from one of 360, with any finer points near the band edges.", "The remaining notes are on the crystal's structure and ground state.", "The magnetic order is undecided, since the runs disagree on how the lowest states rank.", "The magnetic order is in doubt, since the runs that ranked the orders may have filled the orbitals differently.", "Beside the open 4f shell of trivalent Ce, the gap in r²SCAN usually opens at the 4f levels, and one of this size was typically a third of HSE06's in our tests."], "on_the_method": {"known_error": "We have no test on magnets or on bands as narrow as its electrons' and holes', whose masses depend strongly on the functional, and whose real carriers often hop as small polarons."}}, "run_times": {"this_property": ["r²SCAN single point with band energies, 8 runs (24 atoms, 128 k-points, spin-polarised): from 15 min (bands at 47 k-points) to 37 min (bands at 320 k-points) on 16 vCPUs (AMD EPYC), summing to 3.4 h.", "BoltzTraP2, band interpolation and Boltzmann transport, 2 runs (24 atoms, 26 bands): 5 s (118 irreducible k-points) and 6 s (35 irreducible k-points) on 4 vCPUs.", "Together these used 54 vCPU-hours."]}}